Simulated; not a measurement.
{"formula": "Tl3InBr4", "space_group": "I4/mmm", "property": "orbital make-up of the electronic states", "method": {"name": "r²SCAN+rVV10, with Löwdin's projections of the states", "program": "our DFT code", "known_error": "In our tests on 61 crystals, our DFT code and VASP agreed within 0.05 eV on a centre and 1 point on a share nine times in ten, but another choice of orbitals often changes a share by 10 to 60% of itself, and typically moves a centre by 0.1 eV, or by 0.3 for an early metal's d and 0.7 for a metal's p."}, "notes": ["Our DFT code projects the states on free atoms' orbitals, made orthogonal by Löwdin's method, and our own script averages over energy, so counts and shares are approximate.", "A shell's centre is the mean energy of the middle 80% of its filled states, over all its element's atoms, and its marks are the means around their 10% and 90% points. Its count includes its share of the bonds, so a formally empty shell has one too.", "Energies are from the valence-band top, and states are counted down to −17 eV. A shell may have gaps between its marks, so its centre is a mean and needn't be a level. Weight in a distant band can pull a mark far out, and the centre too.", "The shares of the highest filled and the lowest empty state are means over any states that are degenerate with them. Those within 0.3 eV can differ, since a flatter band nearby can outweigh that state.", "The rest of the states lies in shells that aren't named, such as most elements' outer s, or in no orbital, as between the atoms.", "These states are calculated without spin–orbit coupling, which would split Br 4p, In 5p and Tl 6p.", "The remaining notes are on the crystal's structure and ground state.", "Without spin–orbit coupling, the gap in r²SCAN+rVV10 of a halide of Tl or Pb is typically about 10% too narrow.", "With spin–orbit coupling a gap in r²SCAN+rVV10 is usually too narrow, so it needn't be nearer the real one than the gap without."], "structure": {"cell": {"a": 6.59, "c": 13.178}, "sites": [["Tl", "2a", 0, 0, 0], ["Tl", "4d", 0, 0.5, 0.25], ["In", "2b", 0, 0, 0.5], ["Br", "4c", 0, 0.5, 0], ["Br", "4e", 0, 0, 0.2512]], "relaxed_in": "r²SCAN+rVV10", "starting_structure": "a calculated one from the Alexandria database"}, "values": {"filled_shells": {"Tl 6s": {"electrons_per_atom": 2.0, "centre_eV": -4.63, "lower_mark_eV": -5.9, "upper_mark_eV": -1.4}, "Tl 6p": {"electrons_per_atom": 0.8, "centre_eV": null, "lower_mark_eV": null, "upper_mark_eV": -2.1}, "In 5s": {"electrons_per_atom": 1.9, "centre_eV": -2.97, "lower_mark_eV": -5.0, "upper_mark_eV": -0.6}, "In 5p": {"electrons_per_atom": 0.8, "centre_eV": null, "lower_mark_eV": null, "upper_mark_eV": -1.8}, "Br 4p": {"electrons_per_atom": 5.4, "centre_eV": -2.84, "lower_mark_eV": -4.7, "upper_mark_eV": -1.5}}, "shares_within_0.3_eV_of_the_valence_band_top_percent": {"Br 4p": 48, "In 5s": 45, "Tl 6s": 2, "In 5p": 2, "Tl 6p": 2, "the rest": 1}, "shares_within_0.3_eV_of_the_conduction_band_bottom_percent": {"Tl 6p": 60, "In 5p": 23, "Br 4p": 2, "Tl 6s": 1, "the rest": 14}, "shares_of_the_highest_filled_state_percent": {"Br 4p": 51, "In 5s": 45, "Tl 6s": 3, "the rest": 1}, "shares_of_the_lowest_empty_state_percent": {"Tl 6p": 54, "In 5p": 30, "the rest": 15}}, "ground_state": {"method": "r²SCAN+rVV10", "program": "our DFT code", "energy_above_hull_meV_per_atom": 44, "magnetic_order": "none"}, "notes_on_the_results": {"notes": ["Part of Tl 6p lies far down, among the s bands, which pull its lower mark down to −15.1 eV, and can pull its centre too, which comes out at −4.91 eV, so neither is given as a value.", "Part of In 5p lies far down, among the s bands, which pull its lower mark down to −15.1 eV, and can pull its centre too, which comes out at −4.69 eV, so neither is given as a value."]}, "run_times": {"this_property": ["Our DFT code, r²SCAN+rVV10 single point with density of states (8 atoms, 5×5×5 k-mesh, 10×10×10 k-mesh for the density of states): 26 s on 16 vCPUs (Intel Xeon)."]}}